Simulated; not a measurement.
{"formula": "MnInF4", "space_group": "P-1", "property": "magnetic ground state among collinear orders", "method": {"name": "r²SCAN+U (U = 1.7 eV on Mn)", "program": "dft", "known_error": "On oxides and halides with a U in our tests, it told rightly whether a magnet has a net moment or is an antiferromagnet in 158 of 184, missed measured ordered moments by 0.3 μB on average, and gave an order to 10 of 11 that really have none. Its competing phases and elements may have used any of our builds. Put on one zero, their energies agreed within 0.13 meV per atom in nine of ten, but about one magnetic run in fifty ended in another state."}, "notes": ["The moments are spins alone, and a site's is that within a sphere whose radius is about 0.4 of its atom's shortest bond.", "A label such as Mn1 counts that element's sites, in the structure's order.", "In our tests on five chlorides and bromides, the gap in r²SCAN with a U was up to 1.5 eV too narrow. We have tested no fluoride, whose gap may be several eV too narrow."], "caution": "Some of these results are doubtful; see the notes after them.", "structure": {"cell": {"a": 5.142, "b": 5.072, "c": 6.855, "alpha": 106.76, "beta": 111.11, "gamma": 99.29}, "sites": [["Mn", "1a", 0, 0, 0], ["Mn", "1e", 0.5, 0.5, 0], ["In", "2i", 0.1961, 0.7278, 0.4948], ["F", "2i", 0.0655, 0.0718, 0.7251], ["F", "2i", 0.1213, 0.6256, 0.8991], ["F", "2i", 0.4318, 0.2396, 0.1935], ["F", "2i", 0.4955, 0.7914, 0.3511]], "relaxed_in": "r²SCAN+U (U = 1.7 eV on Mn)", "starting_structure": "a calculated one from the Alexandria database"}, "values": {"magnetic_order": "antiferromagnetic", "kind_of_order_is_decided_in_this_method": true, "net_moment_μB_per_formula_unit": 0.0, "site_moments_μB": {"Mn1": [4.2, -4.2], "Mn2": [4.25, -4.25]}, "list_of_orders": [{"order": "the ground state's order (spins opposed in all of the Mn1–Mn2 pairs at 3.31 Å, all at 3.89 Å, none of the Mn1–Mn1 pairs at 5.07 Å and none of the Mn1–Mn2 pairs at 5.93 Å)", "energy_meV_per_magnetic_atom": -9.2}, {"order": "spins opposed in all of the Mn1–Mn2 pairs at 3.31 Å, all at 3.89 Å, none of the Mn1–Mn1 pairs at 5.07 Å and all of the Mn1–Mn2 pairs at 5.93 Å", "energy_meV_per_magnetic_atom": -8.5}, {"order": "spins opposed in none of the Mn1–Mn2 pairs at 3.31 Å, all at 3.89 Å, all of the Mn1–Mn1 pairs at 5.07 Å and all of the Mn1–Mn2 pairs at 5.93 Å", "energy_meV_per_magnetic_atom": -7.3}, {"order": "parallel spins", "energy_meV_per_magnetic_atom": 0}]}, "ground_state": {"method": "r²SCAN+U", "program": "dft", "energy_above_hull_meV_per_atom": 54}, "notes_on_the_results": {"notes": ["By their coarse meshes of k-points, the list's energies can be several meV off.", "Spins are opposed in all of the Mn1–Mn2 pairs at 3.31 Å and in all at 3.89 Å.", "This is the lowest state found from 17 collinear starts. The list's distances and energies, per Mn, are from rougher runs with fewer k-points, on the structure relaxed from parallel spins. With the full k-points, and relaxed only where that promised a gain, this state lies 9.0 meV per Mn below parallel spins. Relaxing this order promised next to no gain, so its structure is the one to which the parallel start relaxed. The list leaves out further states, from −7.1 up."]}}